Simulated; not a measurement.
{"fragment": "SiF2", "formula": "SiF2", "face": "Ti₅Si₃(0001)", "about": "Part of a network of reactions for the thermal atomic layer deposition of Ti5Si3 on itself. The slab was cut from the crystal at rev-vdW-DF2's lattice (a = 7.444, c = 5.105 Å), and is 7.7 Å thick, with its lowest 53% of atoms held and Si and Ti outermost. In rev-vdW-DF2 it had the lowest surface energy of 13 endings of 3 low-index faces that aren't polar, each in its smallest cell, at chemical potentials midway between those of the film's equilibria with its two neighbouring solids. It's a magnet in rev-vdW-DF2, with up to 0.3 μB on an atom, and the learned potentials that proposed its structures take no spin. In rev-vdW-DF2's tests of this slab with Cl, CO and an adatom, a finer k-mesh than the energies' moved an energy of adsorption by up to 0.005 eV (0.2%), and more held layers by 0.08 eV (3.8%), where the percentages are of those energies' mean size. The moments lie in the slab's held underside, and the calculated crystal has none. They vary by a few μB a cell with the method and the k-mesh, at little cost in energy. r²SCAN+rVV10 would make the clean slab a stronger magnet, and 10 meV an atom lower than without spin, but that state isn't used.", "method": "Plane-wave PAW DFT. rev-vdW-DF2 made the structures and vibrations, from starts that learned potentials proposed, and r²SCAN+rVV10, optB88-vdW and RPBE are single points on those structures. optB88-vdW is close kin to rev-vdW-DF2, so their agreement shows little, and RPBE has no dispersion, so it binds large fragments too weakly. A star marks what is adsorbed. Each fragment is alone in its cell on a clean face, where a film that grows is crowded and rough. Energies are electronic, with no zero-point energy unless they say so. The slab is Ti54Si36, with its lowest 48 atoms held, in a cell of 1.44 nm² by 25 Å, with a dipole correction. Its k-mesh is 2×2 shifted for structures and 3×3 shifted for energies, which are extrapolated from a Gaussian smearing of 0.2 eV. Each energy had a search for lower electronic states. rev-vdW-DF2's also tested for a magnet, and the other methods have spin only where it found one. Free molecules and solids were relaxed in rev-vdW-DF2 too, in cells and meshes of their own, and each method has one cutoff for them and the slab. Atoms count as bonded within 1.22 times the sum of their covalent radii plus 0.1 Å, and hollows of different stacking aren't told apart. Wavenumbers are with the slab held still, so by the reduced mass the stretch of a bond to one of its atoms is too low, by up to about half where that atom is much the lighter.", "search": "The learned potential PET-MAD relaxed 112 starts, which were made by docking it at random sites. It then tried 64 changes to the lowest. Another learned potential relaxed 144 more starts. DFT relaxed 4 of the proposed structures.", "known_errors": ["Against 9 binding energies of H, O and small molecules on Ru, Rh and Ir, derived from measurements, the mean absolute error was 0.33 eV (29% of the mean size) in rev-vdW-DF2, 0.49 (43%) in r²SCAN+rVV10, 0.33 (29%) in optB88-vdW and 0.29 (25%) in RPBE. In rev-vdW-DF2, all of them were too strong. RPBE's error is mostly that of NH₃ and two alkanes, which it binds too weakly or not at all. In rev-vdW-DF2, 7 differences between them of over 0.2 eV (0.61 on average) were 25% off, and 100% had the right sign. So rev-vdW-DF2 missed our pass mark (0.2 eV and 25%, with differences under 50% off and 85% right in sign). Trends between faces are barely tested. No measured case had a halogen, a precursor or a large ligand, or was on Mo or a compound.", "A random 75 early fragments were searched again, about three times as hard and from another seed. In rev-vdW-DF2 that found a state over 0.1 eV lower (3% of a mean formation energy) in 6 of them, by at most 0.8 eV. The larger ones among them had had about 50 to 65 starts on PET-MAD, where later ones have 112."], "first_starts_that_became_something_else_on_PET-MAD": {"SiF* + F*": 12, "2 F* + Si*": 1}, "adsorption_energy_eV": {"reaction": "SiF2(g) → SiF2*", "rev-vdW-DF2": -2.69, "r²SCAN+rVV10": -3.06, "optB88-vdW": -2.66, "RPBE": -1.95, "range": "1.11 eV, 43% of their mean size (0.40 eV without RPBE)", "signs": "agree"}, "formation_energy_eV": {"reaction": "2 HF(g) + SiH4(g) → SiF2* + 3 H2(g)", "rev-vdW-DF2": -3.79, "r²SCAN+rVV10": -3.91, "optB88-vdW": -3.85, "RPBE": -2.83, "range": "1.08 eV, 30% of their mean size (0.12 eV without RPBE)", "signs": "agree"}, "desorption": {"about": "Whole, by detailed balance with an ideal gas, assuming that every collision sticks with no barrier, on 15 sites a nm². It may react sooner. The adsorbate's atoms vibrate harmonically on a rigid slab, with imaginary modes and those under 50 cm⁻¹ raised to that, which understates the entropy of what is loosely bound.", "°C": [200, 300, 400], "rev-vdW-DF2_zero_point_change_on_adsorbing_eV": 0.04, "free_energy_of_adsorption_at_10_Pa_eV": {"rev-vdW-DF2": [-1.35, -1.08, -0.82], "r²SCAN+rVV10": [-1.71, -1.44, -1.18], "optB88-vdW": [-1.31, -1.05, -0.78], "RPBE": [-0.6, -0.33, -0.07]}, "log10_rate_constant_per_s": {"rev-vdW-DF2": [-10.4, -5.5, -2.2], "r²SCAN+rVV10": [-14.2, -8.8, -4.9], "optB88-vdW": [-10.0, -5.2, -1.9], "RPBE": [-2.4, 1.0, 3.4], "range": [11.8, 9.8, 8.3], "range_without_RPBE": [4.2, 3.6, 3.0]}}, "in_rev-vdW-DF2": {"bonded": "F to 1 Ti (×2); Si to 3 Ti", "bonds_to_the_slab_Å": {"F1–Ti(s)": [2.17], "Si2–Ti(s)": [2.43, 2.7, 2.7], "F3–Ti(s)": [2.17]}, "own_bonds_Å": {"F1–Si2": 1.73, "Si2–F3": 1.73}, "bader_charge_e": -0.96, "bader_charges_e": {"F1": -0.86, "Si2": 0.75, "F3": -0.86}, "work_function_eV": {"clean": 4.54, "with_it": 4.72}, "d_band_centre_of_the_bonded_atoms_when_clean_eV": 0.95, "moment_of_the_cell_μB": {"clean": 2.07, "with_it": 2.16}, "largest_move_of_a_slab_atom_Å": 0.17, "wavenumbers_cm-1": "130 149 186 232 233 236 289 580 593", "structure_Å": "F1 0.00 0.00 2.07; Si2 1.60 -0.54 1.72; F3 1.28 -2.21 2.07; Ti(s) -0.27 0.21 -0.08; Ti(s) 1.32 -2.54 -0.08; Ti(s) 2.92 0.22 -0.18"}, "doubts": ["Some of these results are doubtful; see the notes after them."], "notes_on_the_results": {"doubts": ["It has no spin in r²SCAN+rVV10, which would make the slab a stronger magnet. Its energy includes rev-vdW-DF2's change with spin less the clean slab's, of -0.01 eV.", "It had the program's warning on its electronic state: unconfirmed state."]}, "run_times": ["a search for a fragment's poses with the learned potential PET-MAD (93 atoms): 398 s on 16 vCPUs (AMD EPYC).", "relaxations with a learned potential, and not DFT (93 atoms): 19 s on one shared H100.", "rev-vdW-DF2 relaxation of a slab, 5 runs (90 to 93 atoms): 360 to 1,202 s each on 16 vCPUs (AMD EPYC, Intel Xeon).", "rev-vdW-DF2 single point on a slab, with a search for lower electronic states, 5 runs (90 to 93 atoms): 38 to 9,352 s each on 16 vCPUs (AMD EPYC, Intel Xeon).", "r²SCAN+rVV10 single point on a slab, with a search for lower electronic states, 2 runs (90 to 93 atoms): 273 to 334 s each on 16 vCPUs (AMD EPYC, Intel Xeon).", "optB88-vdW single point on a slab, with a search for lower electronic states, 2 runs (90 to 93 atoms): 889 to 3,486 s each on 16 vCPUs (AMD EPYC).", "RPBE single point on a slab, with a search for lower electronic states, 2 runs (90 to 93 atoms): 1,175 to 1,433 s each on 16 vCPUs (AMD EPYC).", "rev-vdW-DF2 force constants of an adsorbate by finite differences in the DFT code (93 atoms): 1,811 s on 16 vCPUs (Intel Xeon)."]}